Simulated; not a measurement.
{"material": "amorphous Si₅₂B₂₅Zr₂₃ oxide", "nominal_atomic_percent": {"B": 8.7, "O": 65.22, "Si": 18.09, "Zr": 8.0}, "how_its_cells_were_made": "The learned potential PET-MAD-S 1.6 cooled 6 melts of about 100 atoms (starting temperature 4300 to 4500 K) at 120 K/ps, with its pressure corrected to DFT's, to 45% of their starting temperature, and then to 300 K in a few ps. VASP, in r²SCAN+rVV10 without spin, then relaxed each glass's atoms and volume at 0 K. Springs kept the hot anions from pairing. So fast a quench leaves more disorder than a real glass has, and the composition may really crystallise or unmix.", "cells": 6, "density": {"method": "The volume that VASP's r²SCAN+rVV10 gave after the learned potential's quench.", "known_error": "It was 4% from the measured density (root mean square) in 45 oxide glasses and dense films.", "g_per_cm3": 2.89}, "thermal_conductivity": {"method": "Calculated by the harmonic theory of Allen and Feldman, in r²SCAN+rVV10 without spin, by our plane-wave PAW DFT code. That relaxed each cell's atoms again at its volume, to 0.003 eV/Å, and found its force constants by perturbation theory, at 500 eV and Γ. They were interpolated to 4×4×4 wavevectors, with the long-ranged forces of the Born charges. A mode's diffusivity sums its couplings to the others by the heat flux, and we gave that sum's delta function a Gaussian's standard deviation of 1.4 to 1.5 meV, which is four spacings of the lower half of the modes. The modes have Bose–Einstein statistics, and the structure is frozen at every temperature. Anharmonicity, the long free paths of sound waves, any electrons' heat and a film's interfaces are left out.", "known_error": "It usually reads low, and it failed its check on films. For about 55 bulk oxide glasses at room temperature, it gave a median 0.8 of the measured value, and 0.65 to 1.1 for eight in ten. About a quarter of those were measured as diffusivities, which we multiplied by our own heat capacities. For 19 oxide and nitride films the median was 0.8 too, but that range was 0.5 to 1.6, and it predicted the changes between one laboratory's films no better than assuming none. In–Zn and In–Ga–Zn oxides read 0.45 to 0.75, and no oxide of Hf or Zr could be checked. Other temperatures are nearly unchecked, and the cold values can be much lower still, as Si₃N₄'s was at 100 K.", "numerical_tests": "In tests on three to fourteen oxide cells each, other k-points, a higher cutoff or HSE06 moved the value at 300 K by under 2%. Twice the atoms moved Al₂O₃'s by 2%, and SiO₂'s by −1 ± 8%. VASP's force constants, with our own sum, agreed within 3% in two cells.", "at_300_k_w_per_m_k": 0.695, "its_standard_error_over_the_cells": 0.02, "by_cell_at_300_k_w_per_m_k": {"1": 0.679, "2": 0.754, "3": 0.692, "4": 0.714, "5": 0.707, "6": 0.623}, "thermal_diffusivity_at_300_k_mm2_per_s": 0.375, "by_temperature_w_per_m_k": {"100 K": 0.381, "150 K": 0.504, "200 K": 0.588, "250 K": 0.648, "300 K": 0.695, "400 K": 0.76, "500 K": 0.803, "600 K": 0.832}}, "minimum_thermal_conductivity": {"method": "Cahill and Pohl's formula, for comparison, with the speeds of sound from Voigt's averages of VASP's r²SCAN+rVV10 elastic constants. For those a learned potential proposed how the ions follow a strain.", "known_error": "For about 75 oxides and nitrides, the value at 300 K was a median 1.0 times the measured one, and 0.7 to 1.6 for eight in ten. Such cells' Young's moduli average about a fifth under the measured ones, so the speeds are probably a tenth low.", "longitudinal_and_transverse_speeds_km_per_s": [5.16, 2.87], "at_300_k_w_per_m_k": 0.95, "at_high_temperature_w_per_m_k": 1.1}, "thermodynamics": {"method": "Our harmonic sums over the same r²SCAN+rVV10 modes of our DFT code, at constant volume.", "known_error": "They weren't checked against measurements. They leave out anharmonicity, expansion, the glass transition and the configurational entropy.", "heat_capacity_j_per_g_k": {"100 K": 0.245, "150 K": 0.373, "200 K": 0.479, "250 K": 0.567, "300 K": 0.641, "400 K": 0.752, "500 K": 0.828, "600 K": 0.881}, "vibrational_entropy_at_300_k_j_per_k_and_mole_of_atoms": 15.3, "zero_point_energy_mev_per_atom": 101.0}, "vibrations": {"method": "Our sums over the same harmonic r²SCAN+rVV10 modes and Allen–Feldman diffusivities of our DFT code, with the cells pooled. A participation ratio is 1 where all atoms share a mode's energy equally.", "known_error": "They weren't checked against measurements. In four cells of various glasses, VASP's wavenumbers agreed within about 5 cm⁻¹ (root mean square). So small a cell describes the lowest band poorly, and overstates a localised mode's participation ratio.", "columns": ["per cent of the modes", "their mean diffusivity in mm²/s", "per cent of the conductivity at 300 K", "their mean participation ratio at Γ", "per cent of the infrared intensity at Γ, by the Born charges of every cell"], "by_wavenumber_per_cm": {"0 to 100": [7.2, 0.753, 23.5, 0.36, 0.2], "100 to 200": [13.0, 0.544, 29.6, 0.41, 1.2], "200 to 300": [12.6, 0.377, 18.5, 0.4, 2.6], "300 to 400": [11.8, 0.274, 11.3, 0.39, 5.5], "400 to 500": [9.8, 0.235, 7.0, 0.37, 7.9], "500 to 600": [7.7, 0.195, 3.8, 0.29, 5.6], "600 to 700": [6.6, 0.137, 1.9, 0.2, 4.3], "700 to 800": [5.3, 0.152, 1.3, 0.22, 4.9], "800 to 900": [4.6, 0.106, 0.6, 0.14, 7.3], "900 to 1000": [5.7, 0.17, 0.9, 0.15, 15.9], "1000 to 1100": [5.2, 0.219, 0.8, 0.14, 15.6], "1100 to 1200": [4.5, 0.182, 0.5, 0.12, 8.1], "1200 to 1300": [1.6, 0.112, 0.1, 0.06, 5.1], "1300 to 1400": [2.1, 0.179, 0.1, 0.06, 8.7], "1400 to 1500": [1.6, 0.222, 0.1, 0.06, 6.0], "1500 to 1600": [0.3, 0.101, 0.0, 0.04, 1.1]}}, "dielectric_response": {"method": "Perturbation theory in r²SCAN+rVV10 by our DFT code, on a shifted 2×2×2 mesh, with the ions' part from the harmonic modes at Γ. One soft mode can dominate that part in a cell, so these are medians over every cell.", "known_error": "These weren't themselves checked against measurements. In 356 oxide cells both constants were a median 2% above those of a method in VASP, whose static constant erred by about 25% against measured oxides. That one was 1.6 to 1.8 times too high for five of nine films with much La or Zr, and only 0.4 to 0.6 of the four highest measured constants, those of Nb₂O₅, SrTa₂O₆, LaLuO₃ and a bismuth borate.", "electronic_dielectric_constant": 2.67, "static_dielectric_constant": 6.69, "mean_born_charges_e": {"B": 2.37, "O": -1.82, "Si": 3.43, "Zr": 4.52}}, "run_times": ["r²SCAN+rVV10 relaxation, perturbation theory with a field and Allen–Feldman sums in our DFT code, 6 runs (98 to 103 atoms): 324 to 537 s each on 16 vCPUs (AMD EPYC)."]}